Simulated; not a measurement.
{"formula": "BaBi2", "space_group": "P2_1/m", "property": "surface energy and work function", "of": {"face": "(1 0 -2)", "termination": "Bi, with BaBi at 0.20 Å beneath it as cut"}, "method": {"name": "r²SCAN+rVV10 on a slab", "program": "dft", "known_error": "In our r²SCAN tests, work functions were 0.2 eV too low on average and up to 0.7 (37 faces of 16 crystals), and five elements' mean surface energies within 21% of measurement; compounds' are untested."}, "notes": ["The surface stress is rough: in our test on one face of a metal, it went from 0.8 to 1.9 N/m with the mesh and the thickness.", "The cut breaks 13.9 Ba–Bi (3.60 to 3.95 Å) and 3.5 Ba–Ba (4.47 Å) bonds per nm², for the two new faces together.", "The slab is bare and stoichiometric. A learned potential (PET-OMat) chose its cut and starting positions, from which r²SCAN+rVV10 relaxed it, with its middle held. A reconstruction may have been missed, and no other thickness was tried.", "The values leave out spin–orbit coupling."], "caution": "The crystal's structure or ground state is in some doubt; see the notes after the results.", "structure": {"cell": {"a": 5.268, "b": 4.604, "c": 9.479, "beta": 102.7}, "sites": [["Ba", "2e", 0.0828, 0.25, 0.207], ["Bi", "2e", 0.4546, 0.25, 0.8871], ["Bi", "2e", 0.6814, 0.25, 0.4776]], "relaxed_in": "r²SCAN+rVV10", "starting_structure": "a calculated one, made by putting other elements into a structure from the Materials Project or the Crystallography Open Database and relaxing it with the learned potential PET-OMat", "slab": {"atoms": 24, "thickness_A": 15.6, "surface_cell": {"a": 4.6, "b": 12.53, "gamma": 90.0}}}, "values": {"surface_energy_J_per_m2": 0.47, "work_function_eV": 3.19, "tensile_surface_stress_averaged_over_directions_N_per_m": 0.6, "outer_atoms_move_out_from_slab_middle_A": {"Bi": 0.03}}, "ground_state": {"method": "r²SCAN+rVV10", "program": "dft", "energy_above_hull_meV_per_atom": 0, "magnetic_order": "none"}, "notes_on_the_results": {"notes": ["The remaining notes are on the crystal's structure and ground state.", "Learned potentials relaxed some other structures of this formula and put them higher, and DFT didn't calculate them, so one may still be lower.", "Spin–orbit coupling takes the ground state's density of states at the Fermi level from 0.12 to 0.20 per eV per atom."]}, "run_times": {"this_property": ["The learned potential PET-OMat, first guess at the structure, which DFT may not use (6 atoms): 9 s on 4 vCPUs (AMD EPYC).", "The learned potential PET-OMat, screening and relaxations of candidate slabs, 3 runs (at most 112 atoms): from 42 s (1 face) to 2.4 min (14 faces) on 16 vCPUs (AMD EPYC), summing to 3.8 min.", "r²SCAN+rVV10 relaxation in a fixed cell, 5 runs (cell with vacuum): from 24 s (18 atoms, 32 k-points, 5 steps) to 65 s (12 atoms, 56 k-points, 6 steps) on 16 vCPUs, summing to 3.9 min.", "r²SCAN+rVV10 single point, 9 runs: from 16 s (12 atoms, 8×8×8 k-mesh) to 54 s (18 atoms, 72 k-points, cell with vacuum) on 16 vCPUs, summing to 4.5 min.", "Together these used 3.2 vCPU-hours.", "These runs were for 5 cuts of its faces together."]}}